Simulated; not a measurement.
{"formula": "LaMgGe", "space_group": "Pnma", "property": "orbital make-up of the electronic states", "method": {"name": "r²SCAN, with Löwdin's projections of the states", "program": "our DFT code", "known_error": "In our tests on 61 crystals, our DFT code and VASP agreed within 0.05 eV on a centre and 1 point on a share nine times in ten, but another choice of orbitals often changes a share by 10 to 60% of itself, and typically moves a centre by 0.1 eV, or by 0.3 for an early metal's d and 0.7 for a metal's p."}, "notes": ["Our DFT code projects the states on free atoms' orbitals, made orthogonal by Löwdin's method, and our own script averages over energy, so counts and shares are approximate."], "caution": "The crystal's structure or ground state is in some doubt; see the notes after the results.", "values": {"filled_shells": null, "shares_at_the_fermi_level_percent": null}, "structure": {"cell": {"a": 7.636, "b": 4.416, "c": 8.877}, "sites": [["La", "4c", 0.0201, 0.25, 0.1748], ["Mg", "4c", 0.1449, 0.25, 0.5585], ["Ge", "4c", 0.2785, 0.25, 0.8817]], "relaxed_in": "r²SCAN", "starting_structure": "a calculated one from the Alexandria database"}, "ground_state": {"method": "r²SCAN", "program": "our DFT code", "energy_above_hull_meV_per_atom": 10, "magnetic_order": "ferromagnetic", "kind_of_order_is_decided_in_this_method": false}, "notes_on_the_results": {"notes": ["A run for this analysis departs from the ground state's: a moment differs by 0.62 μB. So one of the two isn't converged, or they are in different states. For that reason its figures, which follow, don't count as the crystal's values. Filled states per atom, of the shells that this analysis covers, with their centre, and in brackets their mean energies around the 10% and the 90% mark: La 5d, 2.4 electrons at −1.91 eV (−6.18 to −0.20); La 4f, 0.1 electrons at −1.57 eV (−4.20 to −0.23); Ge 4s, 1.5 electrons at −8.50 eV (−8.98 to −6.58); Ge 4p, 3.5 electrons at −2.28 eV (−3.97 to −1.23). Energies are from the Fermi level, and states are counted down to −12 eV, or −17 for La 5d, Ge 4s and Ge 4p. A shell may have gaps between its marks, and a little weight in a distant band can pull either one far out. The d shell of La is wide enough to take in part of its neighbours' states, so its count can be too high. The f shell of La is empty in the free atom, so what is counted in it is mixed in from other states, and depends much on the projection.", "A run for this analysis departs from the ground state's: a moment differs by 0.62 μB. So one of the two isn't converged, or they are in different states. For that reason its figures, which follow, don't count as the crystal's values. States at the Fermi level, per eV and per atom of each element: La 5d 0.863, La 4f 0.045, Ge 4s 0.011 and Ge 4p 0.101. So the states there are 73% La 5d, 4% La 4f, 1% Ge 4s, 9% Ge 4p and 13% in other orbitals. The d shell of La is wide enough to take in part of its neighbours' states, so its share can be too high. The f shell of La is empty in the free atom, so its share depends much on the projection. All the states, of both spins, per eV and atom: 0.392 at the Fermi level. Below it they average 0.551 over 0.3 eV and 0.419 over 1.5 eV, and above it 0.698 and 0.730. Within 1.5 eV of the Fermi level, and averaged over about 0.1 eV, that density is highest (1.13) at the upper end of that range. It is lowest (0.097) at −0.85 eV.", "The remaining notes are on the crystal's structure and ground state.", "The magnetic order is undecided, since the lowest states are too close to rank with confidence. DFT often gives a metal weak moments that the real one lacks, so this one's may not be real."]}, "run_times": {"this_property": ["Our DFT code, r²SCAN single point with density of states, 4 runs (12 atoms, 1,080-point k-mesh for the density of states, spin-polarised): from 95 s (160 k-points) to 11 min (504 k-points) on 16 vCPUs (AMD EPYC), summing to 25 min."]}}